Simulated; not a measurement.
{"formula": "TiV2Ir", "space_group": "P4_2/mmc", "property": "electric field gradients and quadrupole couplings", "method": {"name": "r²SCAN", "program": "dft", "known_error": "These runs use the DFT code's usual PAW data, as the ground state did."}, "notes": ["The gradients are for atoms at rest. Vzz is the tensor's principal value of largest size. A coupling is the size of eQVzz/h, for the isotope's tabulated quadrupole moment Q (Stone, IAEA, INDC(NDS)-0833, 2021).", "Spin–orbit coupling is left out, which can move the gradients at and beside Ir. In our tests it moved some heavy elements' by next to nothing, and Bi's in Bi₂Se₃ by over half.", "The gradients are those of the magnetic state, whose order, uneven filling of the orbitals or slight distortion can give a site a gradient or an asymmetry that the structure's symmetry forbids. Where it makes a site's atoms differ, the largest is given. An NQR line leaves out the hyperfine field of that order, which would split it."], "caution": "Some of these results are doubtful; see the notes after them.", "structure": {"cell": {"a": 4.8, "c": 4.902}, "sites": [["Ti", "2e", 0, 0, 0.25], ["V", "4k", 0.2524, 0.5, 0.5], ["Ir", "2c", 0, 0.5, 0]], "relaxed_in": "r²SCAN", "starting_structure": "a calculated one from the Open Quantum Materials Database"}, "values": {"sites": {"Ti": {"Vzz_1e21_V_per_m2": 5.73, "asymmetry": 0.0, "isotope": "49Ti", "quadrupole_coupling_size_MHz": 34.2, "highest_NQR_line_MHz": 7.33}, "V": {"Vzz_1e21_V_per_m2": -1.61, "asymmetry": 0.34, "isotope": "51V", "quadrupole_coupling_size_MHz": 2.03, "highest_NQR_line_MHz": 0.43}, "Ir": {"Vzz_1e21_V_per_m2": -7.47, "asymmetry": 0.03, "Vzz_axis": "at right angles to c", "isotope": "191Ir", "quadrupole_coupling_size_MHz": 147, "highest_NQR_line_MHz": 73.8}}}, "ground_state": {"method": "r²SCAN", "program": "dft", "energy_above_hull_meV_per_atom": 43, "magnetic_order": "antiferromagnetic", "kind_of_order_is_decided_in_this_method": false}, "notes_on_the_results": {"notes": ["Among the atoms of Ir, Vzz lies along 2 different directions.", "By Löwdin's projections in the DFT code, Ir's d orbitals hold 7.90 electrons, and dxy + dx²−y² − (dxz + dyz)/2 − dz² is +0.01, with z along the axis of Vzz. These counts move charge from anions to cations, so they compare only between sites with like neighbours, and to about 0.03 electron. A positive imbalance makes Vzz more positive, but uneven p orbitals, which aren't counted, often outweigh it.", "The gradient at Ir is less sure than the known error says.", "At Ti and V, a coarser mesh of k-points may change the gradient by up to a quarter, or by 0.04 × 10²¹ V/m² where it is small.", "The remaining notes are on the crystal's structure and ground state.", "The magnetic order is undecided, since the lowest states are too close to rank with confidence. Only some starts reach its moments, and DFT often gives such a metal moments that the real one lacks, so this one's may not be real."]}, "run_times": {"this_property": ["r²SCAN single point with electric field gradients (16 atoms, 882 k-points, spin-polarised): 2.1 min on 16 vCPUs (Intel Xeon).", "r²SCAN single point with electric field gradients on a coarser k-mesh as a check (16 atoms, 384 k-points, spin-polarised): 1.9 min on 4 vCPUs (Intel Xeon).", "r²SCAN single point (16 atoms, 350 k-points, spin-polarised): 29 s on 16 vCPUs (AMD EPYC).", "Together these used 49 vCPU-minutes."]}}